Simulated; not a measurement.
{"formula": "Ca3Mg8Zn3", "space_group": "Immm", "property": "optical response and colour of a metal", "method": {"name": "r²SCAN", "program": "dft", "known_error": "In our tests on 21 metals, its reflectance near 633 nm missed the measured one by 4 percentage points in the median, but by 19 to 28 in copper, TiN and AuAl₂, and in an earlier test by 38 in VN."}, "notes": ["The spectrum is that of independent particles, without local fields or spin–orbit coupling. The free electrons' damping isn't calculated, but taken as 0.1 eV. The transitions between bands are smeared by 0.1 eV, and their lifetimes, which would smooth peaks and dips, are left out.", "A reflectance is a flat surface's at normal incidence, and the colour is that of its mirror reflection in daylight. They and ε are means over polarisations. The film is free-standing and has that mean ε, and the sunlight is AM1.5G. The sphere is far smaller than the wavelength, and a value for a range is a mean over photon energy.", "The lowest plasmon is taken as the first energy at which ε₁ rises through zero with an ε₂ under 2, or under 5 if that zero is sharp. The strongest peak of energy loss can lie far higher. Over 8 eV ε₁ often grazes zero, so the plasmon can be many eV wide, and another zero could have counted. Its energy hasn't been tested against measurement."], "values": {"unscreened_plasma_energy_of_free_electrons_eV": 4.93, "least_unscreened_plasma_energy_over_polarisations_eV": 4.32, "polarisation_of_plasmon_and_onset": "along a", "lowest_plasmon_eV": 10.44, "interband_onset_eV": null, "reflectance_percent": {"450 nm": 72, "550 nm": 77, "633 nm": 80, "650 nm": 80}, "permittivity_at_633_nm": {"ε1": -17, "ε2": 9.8}, "interband_ε2": {"0.5 eV": 126, "0.75 eV": 72, "1 eV": 41, "1.25 eV": 24, "1.5 eV": 16, "2 eV": 9.1, "3 eV": 5.3, "5 eV": 2.3}, "plasmonic_quality_−ε1/ε2_at_633_nm": 1.8, "colour_CIELAB": {"L*": 90, "a*": 0, "b*": 4, "C*": 4}, "sunlight_absorbed_by_an_opaque_piece_percent": 20, "daylight_through_a_10_nm_film_percent": 35, "width_of_hyperbolic_range_eV": 0.0, "absorption_of_a_small_sphere_in_water_um2_per_um3": {"400 to 700 nm": 20, "700 to 1350 nm": 2.4}, "mean_interband_ε2_from_800_to_2500_nm": 49}, "structure": {"cell": {"a": 4.834, "b": 10.836, "c": 12.981}, "sites": [["Ca", "2a", 0, 0, 0], ["Ca", "4i", 0, 0, 0.2957], ["Mg", "8l", 0, 0.2952, 0.1233], ["Mg", "8l", 0, 0.357, 0.3616], ["Zn", "2d", 0.5, 0, 0.5], ["Zn", "4h", 0, 0.1526, 0.5]], "relaxed_in": "r²SCAN", "starting_structure": "a calculated one from the Alexandria database"}, "ground_state": {"method": "r²SCAN", "program": "dft", "energy_above_hull_meV_per_atom": 103, "magnetic_order": "none"}, "notes_on_the_results": {"notes": ["The free electrons' plasma energy is 4.93 eV (5.4 along a, 4.3 along b and 5.1 along c). The plasmon is given for light polarised along a, where the crystal conducts best. With the transitions between bands, the lowest plasmon lies at 10.44 eV, where that polarisation's ε₁ rises through zero and ε₂, with the free electrons' part, is 0.18.", "For light polarised along a, the ε₂ of the transitions between bands is already over 1 at 0.3 eV, the lowest energy that is looked at, so no onset is given. A clear window, in which it stays under 1 just above the plasmon, is looked for only where the plasmon lies under 5 eV.", "At 633 nm, depending on the polarisation, it reflects 81% along a, 83% along b and 76% along c, a contrast of 8 points by the unrounded values.", "The absorption of a small sphere of it in water has no strong, clear peak between 0.5 and 5 eV, but rises to 236 μm² per μm³ by 5 eV. The sphere's plasmon needs ε₁ near −3.5 and a small ε₂."]}, "run_times": {"this_property": ["r²SCAN single point with independent-particle optics (14 atoms, 192 k-points, 186 bands, k·p interpolation between the k-points): 5.1 min on 4 vCPUs (Intel Xeon)."]}}